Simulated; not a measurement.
{"fragment": "acac", "formula": "C5H7O2", "covered_by": "Si*, 24 in the cell, or 15.4 a nm²", "abbreviations": {"acac": "acetylacetonate, C5H7O2"}, "face": "CoSi(100)", "about": "Part of a network of reactions for the thermal atomic layer deposition of CoSi on itself. The slab was cut from the crystal at rev-vdW-DF2's lattice (a = 4.419 Å), and is 7.5 Å thick, with its lowest 50% of atoms held and Co and Si outermost. In rev-vdW-DF2 it had the lowest surface energy, by only 1 to 3%, of 29 endings of 6 low-index faces that aren't polar, each in its smallest cell, at chemical potentials midway between those of the film's equilibria with its two neighbouring solids. In rev-vdW-DF2's tests of this slab with Cl, CO and an adatom, a finer k-mesh than the energies' moved an energy of adsorption by up to 0.008 eV (0.5%), a wider cell (where the site was the same) by 0.005 eV (0.3%), and more held layers by 0.01 eV (0.7%), where the percentages are of those energies' mean size. The clean slab has no moment in rev-vdW-DF2, but r²SCAN+rVV10 has a magnetic state that is 20 meV an atom lower, which isn't used.", "method": "Plane-wave PAW DFT in our DFT code. rev-vdW-DF2 made the structures and vibrations, from starts that learned potentials proposed, and r²SCAN+rVV10, optB88-vdW and RPBE are single points on those structures. optB88-vdW is close kin to rev-vdW-DF2, so their agreement shows little. RPBE has no dispersion, so it binds large fragments too weakly, to the slab and to each other. A star marks what is adsorbed. Energies are electronic, with no zero-point energy unless they say so. PET-MAD ran with D3 dispersion. The slab is Co64Si64, with its lowest 64 atoms held, in a cell of 1.56 nm² by 27.5 Å, with a dipole correction. Its k-mesh is 2×2 shifted for structures and 2×2 shifted for energies, which are extrapolated from a Gaussian smearing of 0.2 eV. Each energy had a search for lower electronic states. rev-vdW-DF2's also tested for a magnet, and the other methods have spin only where it found one. In a bond or a structure the slab's atoms are marked (s) and the layer's (l), and z is from the slab's highest atom under the layer alone. Atoms count as bonded within 1.22 times the sum of their covalent radii plus 0.1 Å, and hollows of different stacking aren't told apart. Wavenumbers are with the slab held still, so by the reduced mass the stretch of a bond to one of its atoms is too low, by up to about half where that atom is much the lighter. The layer is held still too, so the stretch of a heavy atom's bond to one of its light atoms can be several times too low. The layer serves as the surface. Its atoms stay near their places in the lowest arrangement found in which all touch the slab, and none of the slab's moves by over about 1.8 Å. Each energy is taken against that layer alone. Whatever the equation names is added to the whole layer. Whether such a layer would form, or last at a process's temperature, isn't tested here.", "the_layer_alone_in_rev-vdW-DF2": {"copies_by_their_bonds": {"Si to 1 Co and 1 Si": 12, "Si to 1 Co and 2 Si": 6, "Si to 1 Co": 4, "Si to 2 Co and 2 Si": 2}, "contacts_of_bonding_length_between_copies": {"Si–Si": 36}}, "known_errors": ["Against 9 binding energies of H, O and small molecules on Ru, Rh and Ir, derived from measurements, the mean absolute error was 0.33 eV (29% of the mean size) in rev-vdW-DF2, 0.49 (43%) in r²SCAN+rVV10, 0.33 (29%) in optB88-vdW and 0.29 (25%) in RPBE. In rev-vdW-DF2, all of them were too strong. RPBE's error is mostly that of NH₃ and two alkanes, which it binds too weakly or not at all. In rev-vdW-DF2, 7 differences between them of over 0.2 eV (0.61 on average) were 25% off, and 100% had the right sign. So rev-vdW-DF2 missed our pass mark (0.2 eV and 25%, with differences under 50% off and 85% right in sign). Trends between faces are barely tested. No measured case had a halogen, a precursor or a large ligand, or was on Mo or a compound.", "That check is of clean faces. Among spectators only two values were checked, water's binding among O on Ru and CO's barrier to burning among O on Rh (with 0.44 of a layer, against the measured 0.5), and the mean absolute error was 0.18 eV (20% of the mean size) in rev-vdW-DF2, 0.33 (37%) in r²SCAN+rVV10, 0.18 (21%) in optB88-vdW and 0.27 (30%) in RPBE. These are too few for a pass.", "A lower arrangement may exist. A fragment that is no step's reactant has seldom had such a start.", "Of 161 random states and tops on covered faces, a search twice as long from another seed found one lower by over 0.1 eV for 29 (18%), by 1.12 eV at most, and only a higher one for 25. It found one for 1 of the 2 that had none.", "In 14 random cases with no spin in the narrower cells, VASP's r²SCAN+rVV10 gave the saddles' heights over their two ends within 0.008 eV of this program's on average (1.0% of their mean size), and 0.04 eV at worst."], "search": "The learned potential PET-MAD relaxed 112 starts, and then 96 changes to the lowest. Another learned potential relaxed the lowest again, with more starts. DFT relaxed 4 of the proposed structures.", "reaction": "5 CH4(g) + 2 H2O(g) → acac* + 8.5 H2(g)", "its_energy_eV": {"covered": {"rev-vdW-DF2": 3.84, "r²SCAN+rVV10": 4.31, "optB88-vdW": 3.38, "RPBE": 5.91, "range": "2.53 eV, 58% of their mean size (0.93 eV without RPBE)", "signs": "agree"}, "clean": {"rev-vdW-DF2": 3.6, "r²SCAN+rVV10": 4.05, "optB88-vdW": 3.46, "RPBE": 5.94}}, "rise_from_the_clean_face_eV": {"rev-vdW-DF2": 0.24, "r²SCAN+rVV10": 0.26, "optB88-vdW": -0.08, "RPBE": -0.03, "range": "0.34 eV, 223% of their mean size (0.34 eV without RPBE)", "signs": "differ"}, "in_rev-vdW-DF2": {"bonded": "O to 1 Si (×2); C to 1 Si", "bonded_on_the_clean_face": "O to 1 Si (×2); C to 1 Co (×2)", "bonds_to_the_slab_Å": {"O6–Si(l)": [1.67], "C9–Si(l)": [2.02], "O14–Si(l)": [1.7]}, "own_bonds_Å": {"C1–C5": 1.49, "C5–O6": 1.38, "C5–C7": 1.35, "C7–C9": 1.49, "C9–C10": 1.53, "C9–O14": 1.45}, "bader_charge_e": -2.07, "bader_charges_e": {"C1": 0.04, "C5": 0.49, "O6": -1.36, "C7": -0.03, "C9": -0.04, "C10": 0.02, "O14": -1.28}, "work_function_eV": {"the_layer_alone": 4.55, "with_it": 4.4}, "structure_Å": "C1 0.00 0.00 5.57; H2 -0.96 -0.28 6.02; H3 -0.16 0.87 4.92; H4 0.69 0.32 6.37; C5 0.59 -1.13 4.79; O6 1.82 -0.83 4.26; C7 0.00 -2.33 4.63; H8 -0.99 -2.44 5.09; C9 0.48 -3.54 3.92; C10 -0.04 -4.79 4.63; H11 -1.13 -4.76 4.72; H12 0.24 -5.71 4.10; H13 0.39 -4.83 5.65; O14 1.92 -3.60 3.76; Si(l) 2.05 -0.58 2.62; Si(l) -0.04 -3.50 1.97; Si(l) 2.29 -4.41 2.31"}, "notes": ["Some of the clean face's values are from a cell of another width."], "doubts": ["Some of these results are doubtful; see the notes after them."], "notes_on_the_results": {"doubts": ["acac* moves an atom of the slab or the layer by 1.25 Å, so it doesn't simply lie on the face as that was cut.", "In rev-vdW-DF2 1 of 4 starts of acac* didn't stay as they were. The lowest of those moved an atom of the surface by 1.8 Å, 0.78 eV below the given state, which may be short-lived.", "The layer itself may not last. In rev-vdW-DF2 a structure of it in which a copy rose out of contact with the slab lay 0.13 eV lower, and was set aside."]}, "run_times": ["a search for a fragment's layers with the learned potential PET-MAD (160 atoms): 7,965 s on 16 vCPUs (AMD EPYC).", "anneals by molecular dynamics, and relaxations with a learned potential, and not DFT (152 atoms): 107 s on one shared H100.", "relaxations with a learned potential, and not DFT, 2 runs (152 to 166 atoms): 2 to 41 s each on one shared H100.", "rev-vdW-DF2 relaxation of a slab in our DFT code, 9 runs (152 to 166 atoms): 182 to 635 s each on 16 vCPUs (AMD EPYC, Intel Xeon).", "rev-vdW-DF2 single point on a slab in our DFT code, with a search for lower electronic states, 4 runs (152 to 166 atoms): 63 to 1,423 s each on 16 vCPUs (AMD EPYC, Intel Xeon).", "a search for a fragment's poses with the learned potential PET-MAD (166 atoms): 2,491 s on 16 vCPUs (Intel Xeon).", "r²SCAN+rVV10 single point on a slab in our DFT code, with a search for lower electronic states, 2 runs (152 to 166 atoms): 484 to 882 s each on 16 vCPUs (AMD EPYC, Intel Xeon).", "optB88-vdW single point on a slab in our DFT code, with a search for lower electronic states, 2 runs (152 to 166 atoms): 55 to 96 s each on 16 vCPUs (AMD EPYC).", "RPBE single point on a slab in our DFT code, with a search for lower electronic states, 2 runs (152 to 166 atoms): 45 to 199 s each on 16 vCPUs (AMD EPYC, Intel Xeon).", "rev-vdW-DF2 force constants of an adsorbate by finite differences in our DFT code, 3 runs (166 atoms): 1,003 to 2,115 s each on 16 vCPUs (AMD EPYC, Intel Xeon)."]}